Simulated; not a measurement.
{"formula": "Pb2VO2(SeO3)2Cl", "space_group": "P2_1", "property": "relaxed structure and ground state", "method": {"name": "BLYP", "program": "dft", "in_general": "The crystal is relaxed with density functional theory in a plane-wave PAW code, using BLYP, a GGA functional, with spin. DFT starts from a learned potential's guess (PET-MAD or PET-OMat) where that lies near the starting structure, and from the starting structure too where the guess goes far. A few collinear magnetic orders are tried wherever a moment survives, and the relaxation keeps the starting symmetry unless such an order lowers it. All this is at 0 K, for perfectly ordered crystals, without zero-point energy, spin–orbit coupling, a Hubbard U or long-range dispersion forces.", "caveats": ["Spin–orbit coupling, which is left out, may narrow this gap. In our tests on 186 insulators with lead, pooled over methods from PBE and r²SCAN to hybrids and G₀W₀, it took 0.3 eV off the gap in the median, and up to 1.4."]}, "values": {"volume_Å3_per_atom": 17.87, "density_g_per_cm3": 5.22, "formation_energy_eV_per_atom": -1.371, "band_gap_eV": 1.75, "least_direct_gap_eV": 1.78, "magnetic_order": "none"}, "structure": {"cell": {"a": 8.815, "b": 5.44, "c": 11.356, "beta": 113.24}, "sites": [["Pb", "2a", 0.1807, 0, 0.1869], ["Pb", "2a", 0.3046, 0.4576, 0.4895], ["V", "2a", 0.3534, 0.4794, 0.9457], ["Se", "2a", 0.1271, 0.9573, 0.8153], ["Se", "2a", 0.4921, 0.4444, 0.2734], ["Cl", "2a", 0.1398, 0.9352, 0.4427], ["O", "2a", 0.081, 0.3977, 0.2485], ["O", "2a", 0.1337, 0.2256, 0.8983], ["O", "2a", 0.1895, 0.7308, 0.9426], ["O", "2a", 0.3348, 0.3722, 0.1286], ["O", "2a", 0.3272, 0.5129, 0.796], ["O", "2a", 0.4208, 0.696, 0.3316], ["O", "2a", 0.4445, 0.2193, 0.366], ["O", "2a", 0.4764, 0.1582, 0.9701]], "relaxed_in": "BLYP", "starting_structure": "a measured one from the Crystallography Open Database", "before_relaxation": {"space_group": "P2_1", "cell": {"a": 8.333, "b": 5.317, "c": 10.71, "beta": 111.7}, "sites": [["Pb", "2a", 0.1767, 0, 0.1829], ["Pb", "2a", 0.2927, 0.458, 0.5025], ["V", "2a", 0.3467, 0.4774, 0.9432], ["Se", "2a", 0.125, 0.9668, 0.808], ["Se", "2a", 0.4919, 0.4532, 0.2748], ["Cl", "2a", 0.1195, 0.9442, 0.4466], ["O", "2a", 0.0885, 0.4186, 0.2591], ["O", "2a", 0.1312, 0.2324, 0.8981], ["O", "2a", 0.174, 0.7419, 0.9349], ["O", "2a", 0.3269, 0.3834, 0.1282], ["O", "2a", 0.3293, 0.5123, 0.7878], ["O", "2a", 0.424, 0.7131, 0.3324], ["O", "2a", 0.4433, 0.233, 0.3738], ["O", "2a", 0.4784, 0.1561, 0.9692]]}}, "measured": ["Measured at an unlisted temperature: a = 8.333 Å, b = 5.317 Å, c = 10.710 Å and β = 111.70° (Cao et al., Inorganic Chemistry, 2014; COD 4340646). The relaxed volume is 13.5% larger. In the measured cell, the relaxed fractional coordinates put every atom within 0.21 Å of its measured place."], "notes_on_the_results": {"notes": ["Relaxed Pb₂VO₂(SeO₃)₂Cl: space group P2_1, 28 atoms in the primitive cell, 17.87 Å³ per atom, 5.22 g/cm³", "Neighbours: Pb1 has 5 O at 2.54 to 2.95 Å and 1 Cl at 3.09 Å [2 more O at 3.16 to 3.26 Å]. Pb2 has 5 O at 2.56 to 2.85 Å and 2 Cl at 2.92 and 3.14 Å [1 more O at 3.42 Å]. V has 6 O (2 at 1.63 to 1.73 and 4 at 1.98 to 2.26 Å, the nearest two 104° apart) [VO₆ octahedron, uneven bonds, angles 72 to 104°]. Se1 and Se2 have 3 O at 1.72 to 1.81 Å [SeO₃ trigonal pyramid]. Cl has 3 Pb (1 at 2.92, 1 at 3.09 and 1 at 3.14 Å). O1 has 1 Se at 1.72 Å and 2 Pb at 2.54 and 2.69 Å. O2 and O4 have 1 Se at 1.73 Å, 1 V at 2.23 to 2.26 Å (Se–O–V 119 to 120°) and 1 Pb at 2.66 to 2.95 Å. O3 has 1 Se at 1.81 Å and 1 V at 1.98 Å (Se–O–V 118°). O5 has 1 V at 1.63 Å. O6 and O7 have 1 Se at 1.74 to 1.77 Å and 3 Pb at 2.56 to 2.85 Å. O8 has 2 V at 1.73 and 2.02 Å (150° apart). The shortest Pb–Se distance is 3.46 Å and V–V 3.62 Å.", "DFT ends in this structure both from the starting structure and from a learned potential's guess.", "Formation energy: −1.371 eV per atom, from fcc Pb (space group Fm-3m), bcc V (space group Im-3m), trigonal Se (space group P3_121), Cl₂ molecules and O₂ molecules.", "Magnetism: no moments survive from a start with parallel spins.", "Band gap (BLYP): 1.75 eV, indirect, from a point near k = (0.03, 0.41, 0.01) to Γ. The least direct gap is 1.78 eV, at the zone-boundary point k = (0, 0, 0.5). Spin–orbit coupling, which is left out, may narrow this gap. In our tests on 186 insulators with lead, pooled over methods from PBE and r²SCAN to hybrids and G₀W₀, it took 0.3 eV off the gap in the median, and up to 1.4. Here k is in the reciprocal axes of the conventional cell."]}, "run_times": {"this_calculation": ["The learned potential PET-OMat, first guess at the structure, which DFT may not use (28 atoms): 10 s on 4 vCPUs (Intel Xeon).", "BLYP single point, 2 runs (28 atoms, 24 k-points, spin-polarised): 29 to 53 s each on 4 vCPUs.", "BLYP relaxation, 2 runs (28 atoms): 24 s (96 k-points, 2 steps) and 30 s (24 k-points, 15 steps) on 16 vCPUs (AMD EPYC).", "BLYP relaxation, 2 runs (28 atoms, 12 k-points): 34 s (3 steps) and 78 s (11 steps) on 4 vCPUs (Intel Xeon).", "BLYP single point with band energies, 2 runs (28 atoms, 24 k-points): 17 s (bands at 56 k-points) and 23 s (bands at 37 k-points) on 16 vCPUs (AMD EPYC).", "BLYP single point with band energies (28 atoms, 24 k-points, bands at 15 k-points): 66 s on 4 vCPUs (Intel Xeon).", "Together these used 43 vCPU-minutes."]}}